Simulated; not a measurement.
{"title": "The residual resistivity of NiSi (MnP type) with Zn on sites of Si, 3.1 for each 100 of all its sites, which is 6% of its Si sites", "composition, at.%": {"Ni": 50.0, "Si": 46.9, "Zn": 3.1}, "the perfect crystal": "NiSi (MnP type), Pnma (62)", "series": ["The residual resistivity of NiSi (MnP type) with Zn on sites of Si", "The residual resistivity of NiSi (MnP type) with defects, about 3 for each 100 of all the crystal's sites", "The residual resistivity of silicides with Zn on sites of Si, about 3 for each 100 of all the crystal's sites"], "method": "The Kubo–Greenwood formula, summed by our own script on the levels and velocities of plane-wave PAW DFT in VASP 6.6.1, in r²SCAN, PBEsol and LDA, all on structures that PBEsol relaxed at 400 eV on 2×2×2 k-points. Each method has one self-consistent run on each cell, on 8 other inequivalent k-points, at 400 eV, with a Gaussian smearing of 0.1 eV and the PBE PAW datasets Si, Ni and Zn. These cells have no spin, since PBEsol, begun with parallel moments, had kept none over 0.15 μB by the end of its relaxation, though its iterations can lose weak ones. A periodic cell conducts perfectly by itself, so each one's conductivity, as a mean over directions, was summed with an added scattering rate η of 0.1 to 0.5 eV (a Lorentzian's half width), and fitted to 1/(ρ + aη) + cη. The result is the cells' mean ρ, and the extrapolation is our own. The atoms are at rest, so it leaves out phonons, as well as grain boundaries, surfaces, spin–orbit coupling and localisation beyond the cell.", "structures found by": "Three supercells of different shapes each had 96 Ni and 96 Si sites. In each, 6 random Si atoms were replaced by Zn. Each cell was shaken and relaxed on the learned potential PET-MAD, and PBEsol then relaxed its atoms and its cell. The disorder is frozen in, and wasn't annealed. We didn't calculate whether the crystal would hold so much, or would hold it in this form, so a real film may instead have other defects, clusters or a second phase.", "our tests": "We compared about 680 of our results with about 3 defects for each 100 sites, in PBEsol, with the dilute limit by another method and program, which they needn't match exactly. In hosts with ample carriers, about 530 defects with no spin gave a median of 0.99 times that limit, with four fifths between 0.78 and 1.22 times, and all between 0.3 and 2.5. Another 70 weak scatterers, whose limit is under 5 µΩ·cm, gave 0.8 to 2.3 times, and 34 that were run with spin 0.2 to 1.9. In semimetals and other hosts with few carriers, 46 gave 0.1 to 3.3 times. That leaves out the cases that we call unresolved and ten whose guests lay in another place, and no larger amount was compared. The functionals share these errors, so their spread is no bound on them.", "lab check": "This method narrowly passed its lab check on crystals. r²SCAN (or PBEsol, for three with moments) was off by a factor of 1.32 on average, where our limit for passing is 1.35, against the measured residual resistivities of 21 crystals with 2 to 26% of vacancies or solutes. It gave 0.6 to 1.3 times the measured value, but 3.5 times for one nitride whose perfect crystal is unstable. It put in the right order all ten pairs that differ only in amount, and whose measured values differ by over 20%. None had interstitials or exchanged atoms, and none was of NiAl, TiN, Ru, Mo, Rh or Ir.", "doubts": ["Some of these results are doubtful; see the notes after them."], "results": {"r²SCAN": {"the residual resistivity, in µΩ·cm": 12.6, "the same from each cell alone, µΩ·cm": [9.0, 16.0, 12.9], "the same from η of 0.2 to 0.6 eV, µΩ·cm": 15.8, "the same for the perfect crystal, which should give zero, µΩ·cm": 0.9, "states at the Fermi level, per eV and atom": 0.24, "the perfect crystal's states there": 0.26}, "PBEsol": {"the residual resistivity, in µΩ·cm": 12.3, "the same from each cell alone, µΩ·cm": [8.6, 15.8, 12.6], "the same from η of 0.2 to 0.6 eV, µΩ·cm": 15.6, "the same for the perfect crystal, which should give zero, µΩ·cm": 1.0, "states at the Fermi level, per eV and atom": 0.25, "the perfect crystal's states there": 0.27}, "LDA": {"the residual resistivity, in µΩ·cm": 12.2, "the same from each cell alone, µΩ·cm": [8.5, 15.7, 12.5], "the same from η of 0.2 to 0.6 eV, µΩ·cm": 15.6, "the same for the perfect crystal, which should give zero, µΩ·cm": 0.9, "states at the Fermi level, per eV and atom": 0.25, "the perfect crystal's states there": 0.27}}, "the methods' range, as % of their mean": 3, "the resistivity over the number of defects for each 100 of all the sites, µΩ·cm": {"r²SCAN": 4.0, "PBEsol": 3.9, "LDA": 3.9}, "each element's rough share of the states at the Fermi level within the atoms' spheres, in r²SCAN, %": {"Ni": 81, "Si": 18, "Zn": 1}, "the relaxed cells, in PBEsol": {"density, g/cm³": 6.24, "the perfect crystal's density, g/cm³": 6.09, "swelling over the perfect crystal with as many sites, % by volume (unsure by 0.5 points or more)": 0.2, "the largest principal strain of any cell against the perfect crystal, at equal volumes, % (unsure by up to 2 points)": 2.1, "rms move of the atoms from their sites, Å": 0.06, "shortest and typical distance from an atom of the first element to the nearest of the second, Å": {"Zn–Zn": [2.59, 4.55], "Zn–Si": [2.55, 2.61], "Zn–Ni": [2.35, 2.38], "Si–Si": [2.57, 2.63], "Si–Ni": [2.2, 2.27], "Ni–Ni": [2.49, 2.64]}}, "the first cell": {"vectors, Å": [[-0.009, 6.528, -11.245], [-10.364, -6.524, -5.628], [-10.354, 6.524, 5.612]], "atoms, Å": [["Si", -14.62, 0.83, -5.19], ["Si", -13.91, 2.46, -2.37], ["Si", -11.25, 2.44, -0.51], ["Si", -12.01, 0.84, -3.26], ["Si", -14.6, 0.86, 0.45], ["Si", -13.89, 8.94, -8.04], ["Si", -11.3, 8.97, -6.09], ["Si", -11.98, 7.33, -8.89], ["Si", -14.63, 4.08, -10.78], ["Si", -13.87, 5.72, -8.0], ["Si", -11.31, 5.72, -6.05], ["Si", -12.02, 4.09, -8.88], ["Si", -14.61, 4.09, -5.16], ["Si", -13.9, 5.68, -2.36], ["Si", -11.32, 5.73, -0.45], ["Si", -12.0, 4.06, -3.29], ["Si", -3.54, -0.81, -2.37], ["Si", -11.3, 12.23, -6.11], ["Si", -12.02, 4.08, 2.29], ["Si", -14.61, 7.34, -5.18], ["Si", -3.54, 2.45, -7.98], ["Si", -11.3, 8.97, -0.45], ["Si", -12.02, 7.33, -3.26], ["Si", -9.45, -2.4, -5.2], ["Si", -8.69, -0.81, -2.37], ["Si", -6.1, 5.66, -11.66], ["Si", -6.8, -2.48, -3.28], ["Si", -9.43, 0.86, -10.77], ["Si", -6.15, 2.45, -6.13], ["Si", -6.87, 0.86, -8.87], ["Si", -9.39, 0.83, -5.21], ["Si", -6.16, 2.46, -0.44], ["Si", -6.89, 0.85, -3.22], ["Si", -9.38, 0.79, 0.44], ["Si", -8.69, 8.92, -8.03], ["Si", -6.14, 8.94, -6.07], ["Si", -9.45, 4.02, -10.83], ["Si", -8.68, 5.69, -8.04], ["Si", -6.09, 5.77, -6.06], ["Si", -6.84, 4.08, -8.84], ["Si", -9.4, 4.07, -5.19], ["Si", -8.7, 5.71, -2.39], ["Si", -6.08, 5.74, -0.44], ["Si", -6.86, 4.07, -3.26], ["Si", -9.43, 4.12, 0.4], ["Si", -8.7, 5.7, 3.28], ["Si", -16.51, 5.71, -11.65], ["Si", -6.84, 4.05, 2.36], ["Si", -9.45, 7.31, -5.18], ["Si", -8.68, 8.99, -2.38], ["Si", -16.5, 2.49, -6.11], ["Si", -6.83, 7.38, -3.26], ["Si", -9.43, 7.33, 0.44], ["Si", -19.06, 2.47, -2.37], ["Si", -16.47, 2.48, -0.41], ["Si", -17.2, 0.82, -3.25], ["Si", -9.44, 10.55, -5.2], ["Si", -19.06, 5.7, -8.06], ["Si", -16.51, 5.72, -6.08], ["Si", -4.26, 0.8, -5.19], ["Si", -3.55, 2.43, -2.36], ["Si", -11.31, -4.07, -6.08], ["Si", -1.65, 0.84, -3.22], ["Si", -4.27, 0.81, 0.51], ["Si", -13.89, 2.46, -13.61], ["Si", -11.32, 2.46, -11.72], ["Si", -12.01, 0.82, -14.53], ["Si", -4.22, 4.05, -10.84], ["Si", -3.51, 5.71, -7.99], ["Si", -11.3, -0.81, -11.7], ["Si", -1.66, 4.07, -8.87], ["Si", -4.26, 4.06, -5.16], ["Si", -13.9, -0.81, -7.99], ["Si", -11.33, -0.81, -6.06], ["Si", -12.03, -2.45, -8.89], ["Si", -14.6, -2.43, -5.2], ["Si", -13.9, -0.81, -2.35], ["Si", -11.31, 5.7, -11.7], ["Si", -12.03, -2.43, -3.26], ["Si", -14.58, 0.81, -10.81], ["Si", -13.9, 2.48, -7.99], ["Si", -11.28, 2.45, -6.14], ["Si", -12.04, 0.82, -8.89], ["Si", -9.43, -5.68, -5.17], ["Si", -8.69, 2.43, -13.64], ["Si", -6.13, 2.41, -11.75], ["Si", -9.44, -2.44, -10.78], ["Si", -8.72, -0.78, -8.01], ["Si", -6.06, -0.87, -6.03], ["Si", -17.21, 4.08, -3.3], ["Ni", -15.51, 0.82, -1.75], ["Ni", -12.99, 2.44, -4.59], ["Ni", -10.44, 2.44, -3.95], ["Ni", -12.92, 0.84, -1.08], ["Ni", -15.45, 7.29, -7.34], ["Ni", -12.91, 2.38, 1.04], ["Ni", -10.38, 2.45, 1.71], ["Ni", -12.89, 7.35, -6.69], ["Ni", -15.45, 4.12, -7.33], ["Ni", -12.98, 5.72, -10.2], ["Ni", -10.41, 5.68, -9.52], ["Ni", -12.91, 4.08, -6.68], ["Ni", -15.53, 4.06, -1.82], ["Ni", -13.0, 5.71, -4.56], ["Ni", -10.41, 5.69, -3.87], ["Ni", -12.86, 4.06, -1.13], ["Ni", -5.13, 4.06, -13.02], ["Ni", -12.95, 5.8, 1.08], ["Ni", -10.39, 5.72, 1.76], ["Ni", -12.9, 10.59, -6.73], ["Ni", -5.14, 0.8, -7.38], ["Ni", -12.98, 8.96, -4.57], ["Ni", -10.41, 8.96, -3.87], ["Ni", -12.92, 7.34, -1.07], ["Ni", -10.33, 4.08, -13.02], ["Ni", -7.81, -0.84, -4.55], ["Ni", -5.29, -0.7, -3.81], ["Ni", -7.73, 4.07, -12.35], ["Ni", -10.38, 0.74, -7.37], ["Ni", -7.78, 2.49, -10.22], ["Ni", -5.22, 2.46, -9.5], ["Ni", -7.65, 0.68, -6.64], ["Ni", -10.35, 0.74, -1.74], ["Ni", -7.78, 2.45, -4.62], ["Ni", -5.24, 2.43, -3.88], ["Ni", -7.66, 0.7, -1.0], ["Ni", -10.31, 7.31, -7.38], ["Ni", -7.88, 2.55, 0.99], ["Ni", -5.18, 2.52, 1.73], ["Ni", -7.77, 7.3, -6.67], ["Ni", -10.35, 4.16, -7.36], ["Ni", -7.87, 5.55, -10.24], ["Ni", -5.17, 5.6, -9.51], ["Ni", -7.66, 4.21, -6.63], ["Ni", -10.34, 4.15, -1.75], ["Ni", -7.8, 5.74, -4.55], ["Ni", -5.22, 5.72, -3.87], ["Ni", -7.67, 4.22, -1.03], ["Ni", -10.33, 10.58, -7.41], ["Ni", -7.8, 5.72, 1.09], ["Ni", -15.58, -0.81, -3.87], ["Ni", -7.74, 10.56, -6.71], ["Ni", -10.31, 7.35, -1.76], ["Ni", -7.87, 8.89, -4.61], ["Ni", -15.55, 2.4, -9.52], ["Ni", -7.73, 7.33, -1.06], ["Ni", -10.31, 7.35, 3.87], ["Ni", -18.18, 2.43, -4.57], ["Ni", -15.59, 2.44, -3.89], ["Ni", -18.09, 0.85, -1.07], ["Ni", -10.31, 10.6, -1.75], ["Ni", -18.34, 5.69, -10.34], ["Ni", -15.49, 5.74, -9.54], ["Ni", -18.14, 4.1, -6.64], ["Ni", -5.15, 0.82, -1.71], ["Ni", -2.64, 2.43, -4.56], ["Ni", -10.41, -4.08, -9.49], ["Ni", -2.57, 0.82, -1.03], ["Ni", -5.08, 7.36, -7.35], ["Ni", -12.99, -4.07, -4.57], ["Ni", -10.41, -4.05, -3.88], ["Ni", -12.89, 0.82, -12.32], ["Ni", -5.12, 4.1, -7.36], ["Ni", -2.62, 5.7, -10.19], ["Ni", -10.44, -0.83, -15.14], ["Ni", -2.55, 4.07, -6.67], ["Ni", -5.14, 4.08, -1.76], ["Ni", -13.0, -0.83, -10.19], ["Ni", -10.43, -0.8, -9.5], ["Ni", -12.92, -2.45, -6.7], ["Ni", -15.52, 4.07, -12.99], ["Ni", -13.01, -0.8, -4.56], ["Ni", -10.41, -0.79, -3.88], ["Ni", -12.94, 4.09, -12.3], ["Ni", -15.5, 0.84, -7.38], ["Ni", -13.01, 2.46, -10.19], ["Ni", -10.47, 2.45, -9.53], ["Ni", -12.93, 0.83, -6.7], ["Ni", -10.33, 0.81, -13.0], ["Ni", -7.88, -3.99, -4.62], ["Ni", -15.61, 2.38, 1.79], ["Ni", -7.79, 0.8, -12.27], ["Ni", -10.34, -2.42, -7.39], ["Ni", -7.83, -0.8, -10.18], ["Ni", -15.6, 5.74, -3.88], ["Ni", -7.74, -2.39, -6.71], ["Zn", -14.57, 4.08, 0.5], ["Zn", -8.72, 2.45, -7.9], ["Zn", -8.71, 2.45, -2.3], ["Zn", -6.82, 7.32, -8.99], ["Zn", -17.18, 4.12, -8.95], ["Zn", -17.24, 7.26, -8.94]]}, "notes_on_the_results": {"doubts": ["In r²SCAN, PBEsol and LDA the cells differ so much that the value is over 15% unsure.", "In r²SCAN, PBEsol and LDA a higher range of η moves the value by over 20%."]}, "run_times": ["relaxations with the learned potential PET-MAD, and not DFT, 4 runs (192 atoms): 35 to 1,201 s each on 4 vCPUs (AMD EPYC).", "PBEsol test for moments, in VASP, 4 runs (192 atoms): 892 to 2,023 s each on 32 vCPUs (AMD EPYC).", "PBEsol relaxation, in VASP, 4 runs (192 atoms): 1,299 to 2,720 s each on 32 vCPUs (AMD EPYC).", "r²SCAN single point with optical matrix elements, in VASP, 6 runs (192 atoms): 1,342 to 2,780 s each on 32 vCPUs (AMD EPYC, Intel Xeon).", "PBEsol single point with optical matrix elements, in VASP, 6 runs (192 atoms): 1,063 to 1,924 s each on 32 vCPUs (AMD EPYC, Intel Xeon).", "LDA single point with optical matrix elements, in VASP, 6 runs (192 atoms): 884 to 1,533 s each on 32 vCPUs (AMD EPYC, Intel Xeon)."]}